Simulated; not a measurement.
{"formula": "ZnAs", "space_group": "Pbca", "property": "vacancy", "of": {"defect": "As vacancy", "charge": 0}, "method": {"name": "r²SCAN supercell, relaxed in a fixed cell", "program": "dft", "known_error": "In 25 pure metals the vacancy's energy was 0.3 eV from the measured one on average and up to 1.1 eV off, and five vacancies other than O's in compounds with a gap were 0.2 to 1.1 eV too low; no alloy or metallic compound was checked, and of magnetic compounds only two oxides, whose O vacancies were 0.3 and 0.9 eV too high."}, "notes": ["It is in a supercell of 64 atoms that repeats every 11.4 Å.", "In the compound the chemical potential of As is at most its element's, and wherever it is lower, the vacancy costs less by as much.", "Only the neutral defect was calculated, though in a crystal with a gap a charged one may cost less."], "structure": {"cell": {"a": 5.676, "b": 7.24, "c": 7.563}, "sites": [["Zn", "8c", 0.0361, 0.1149, 0.1333], ["As", "8c", 0.1367, 0.5738, 0.8991]], "relaxed_in": "r²SCAN", "starting_structure": "a measured one from the Crystallography Open Database"}, "values": {"formation_energy_with_its_atom_put_in_its_element_eV": 2.62, "the_same_with_no_atom_moved_eV": 3.16, "element_as": "black As (space group Cmce, not its usual form)", "change_of_net_moment_muB": null}, "ground_state": {"method": "r²SCAN", "program": "dft", "energy_above_hull_meV_per_atom": 23, "magnetic_order": "none"}, "notes_on_the_results": {"notes": ["Relaxing moves the nearest atoms: 1 As by 0.60 Å inwards; 4 Zn by between 0.28 Å inwards and 0.41 Å outwards. The only distance that shortens by 0.4 Å or more, to under 3.6 Å, is As–Zn, from 3.68 to 2.79 Å.", "It has no moment in this cell, where both spins share an odd number of electrons equally, though a lone vacancy would have at least one unpaired. The crystal's gap in r²SCAN is 0.62 eV, and the vacancy leaves 1.0 electrons in levels about 0.1 eV under the conduction band. In so small a cell, the vacancy's energy can lie 0.5 eV from a lone one's.", "A learned potential (PET-OMat) gave DFT its first guess. It also pushed the atoms around this vacancy to look for other minima, and the lowest that it reached in that way led DFT to the same energy as another starting structure. From the undistorted crystal, DFT reached the same energy.", "The remaining notes are on the crystal's structure and ground state.", "At its size, the gap in r²SCAN is typically 20 to 40% too narrow, by our tests, and can be under half the real one."]}, "run_times": {"this_property": ["The learned potential PET-OMat, relaxations of a supercell with a vacancy (63 atoms, 1 defect position): 52 s on 16 vCPUs (AMD EPYC).", "r²SCAN relaxation in a fixed cell, 4 runs (2×2×2 k-mesh): from 28 s (64 atoms, 5 steps) to 2.1 min (63 atoms, 11 steps) on 16 vCPUs, summing to 4.5 min.", "r²SCAN single point, 8 runs (63 atoms): from 51 s (2×2×2 k-mesh) to 2.6 min (2×2×2 k-mesh, spin-polarised) on 16 vCPUs (Intel Xeon), summing to 12 min.", "r²SCAN single point (16 atoms, 32 k-points): 15 s on 4 vCPUs (Intel Xeon).", "Together these used 4.6 vCPU-hours.", "Its runs, timed or not, include those on the perfect crystal, but not any shared ones behind its element's energy."]}}